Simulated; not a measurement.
{"formula": "Na3CoMn3S8", "space_group": "R-3m", "property": "relaxed structure and formation energy", "method": {"name": "r²SCAN", "program": "dft", "known_error": "On magnetic metals in our tests, it missed measured formation enthalpies by 0.08 eV per atom and volumes by 2% on average. Its competing phases and elements may have used any of our builds. Put on one zero, their energies agreed within 0.13 meV per atom in nine of ten, but about one magnetic run in fifty ended in another state."}, "notes": ["A learned potential took the relaxation's first steps, and DFT finished it. No distortion of lower symmetry was looked for, except any that an order of spins or orbitals brings, so the crystal may be unstable against one.", "The hull is built from a list of measured and predicted phases of these elements, in the same method. Most of those were relaxed by a learned potential and then loosely by DFT, which in a few left the potential's cell as it was.", "In our tests the cohesive energies of 22 transition metals missed by 0.4 eV per atom on average, and a compound carries its elements' errors in proportion.", "The states at the Fermi level are averaged over about 0.1 eV.", "A label such as S1 counts that element's sites, in the structure's order.", "Our list of phases has no other structure of this formula, so none was compared.", "Without a U, r²SCAN can turn an insulating sulfide or selenide with moments into a metal, as r²SCAN did GaV₄S₈ in our tests, though most such metals had no gap in HSE06 either.", "r²SCAN can give a metal moments that are too large, or that the real one lacks, and can choose the wrong order."], "values": {"formation_energy_eV_per_atom": -0.968, "energy_above_hull_meV_per_atom": 41, "cohesive_energy_eV_per_atom": 3.72, "band_gap_eV": 0.0, "states_at_fermi_level_per_eV_per_atom": 0.33, "unenhanced_sommerfeld_coefficient_mJ_per_K2_per_mol_of_atoms": 0.77, "density_g_per_cm3": 3.26, "volume_Å3_per_atom": 18.63, "magnetic_order": "ferrimagnetic", "kind_of_order_is_decided_in_this_method": true, "net_moment_μB_per_formula_unit": 3.59, "dimensions_of_bonding": 3, "is_polar": false, "nearest_neighbours_Å": {"Co–S": 2.3, "Mn–S": 2.42, "Na–S": 2.82}, "neighbours": {"Na": "6 S (2 at 2.82 and 4 at 2.85 Å)", "Co": "6 S at 2.30 Å [CoS₆ octahedron]", "Mn": "6 S at 2.42 Å [MnS₆ octahedron, angles 82 to 98°]", "S1": "3 Mn at 2.42 Å and 3 Na at 2.82 Å", "S2": "1 Co at 2.30 Å, 2 Mn at 2.42 Å and 2 Na at 2.85 Å"}, "shortest_distances_of_other_pairs_Å": {"Na–Na": 3.48, "Co–Mn": 3.48, "Mn–Mn": 3.48, "Na–Co": 3.89, "Na–Mn": 3.89}, "lowest_mixture_of_other_formulas": [{"formula": "NaMnS2", "space_group": "Pmn2_1", "share_of_atoms": 0.8, "formation_energy_eV_per_atom": -1.146, "structure_is_by_analogy": true}, {"formula": "CoS2", "space_group": "Pa-3", "share_of_atoms": 0.2, "formation_energy_eV_per_atom": -0.46, "structure_is_from": "the Materials Project"}], "energy_above_that_mixture_meV_per_atom": 41}, "structure": {"cell": {"a": 6.967, "c": 19.944}, "sites": [["Na", "9d", 0.5, 0, 0.5], ["Co", "3a", 0, 0, 0], ["Mn", "9e", 0.5, 0, 0], ["S", "6c", 0, 0, 0.2659], ["S", "18h", 0.1594, 0.8406, 0.0636]], "relaxed_in": "r²SCAN", "before_relaxation": {"source": "a calculated one from the Alexandria database", "space_group": "R-3m", "cell": {"a": 6.849, "c": 19.937}, "sites": [["Na", "9d", 0.5, 0, 0.5], ["Co", "3a", 0, 0, 0], ["Mn", "9e", 0.5, 0, 0], ["S", "6c", 0, 0, 0.2689], ["S", "18h", 0.1634, 0.8366, 0.062]]}}, "notes_on_the_results": {"notes": ["Through its 6 S, Na shares edges with 4 Na, 2 Co and 4 Mn, and corners with 6 Mn. Through its 6 S, Co shares edges with 6 Na and 6 Mn. Through its 6 S, Mn shares edges with 4 Na, 2 Co and 4 Mn, and corners with 6 Na.", "The formation energy is relative to bcc Na, ferromagnetic fcc Co (lower in r²SCAN than its usual form), antiferromagnetic δ-Mn (lower in r²SCAN than its usual form) and orthorhombic S₈.", "In its magnetic order, a distortion strains the crystal by up to 0.8% and shifts atoms by up to 0.04 Å, which is averaged out in the structure that is given. Before that averaging, 2/3 of Mn has 6 S (2 at 2.39, 2 at 2.42 and 2 at 2.45 Å) and 1/3 has 6 S (2 at 2.37 and 4 at 2.45 Å)."]}, "run_times": {"relaxation_and_ground_state": ["The learned potential PET-OMat, first guess at the structure, which DFT may not use (15 atoms): 9 s on 4 vCPUs (Intel Xeon).", "r²SCAN single point (15 atoms, 50 k-points, spin-polarised): 8 s on 4 vCPUs (AMD EPYC).", "r²SCAN single point, 22 runs (spin-polarised): from 6 s (30 atoms, 98 k-points, light settings) to 46 s (30 atoms, 100 k-points, light settings) on 16 vCPUs, summing to 8.0 min.", "r²SCAN relaxation, 4 runs (spin-polarised): from 24 s (15 atoms, 196 k-points, 6 steps) to 80 s (30 atoms, 81 k-points, 12 steps) on 16 vCPUs, summing to 3.2 min.", "r²SCAN single point with band energies (15 atoms, 400 k-points, bands at 242 k-points, spin-polarised): 91 s on 16 vCPUs (Intel Xeon).", "Together these used 3.4 vCPU-hours."]}}